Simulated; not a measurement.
{"formula": "Zn2Mn3O8", "space_group": "P6_3mc", "property": "orbital make-up of the electronic states", "method": {"name": "r²SCAN+U (U = 1.7 eV on Mn), with Löwdin's projections of the states", "program": "our DFT code", "known_error": "In our tests on eleven compounds of Cr to Ni, VASP's U, which acts on other orbitals than our DFT code's, gave the d states 1 to 9 points more of the valence edge, in one made the lowest empty state another band's, and moved the d states' centre up by up to 0.4 eV and the anion's p down by up to 0.6 in the five where those were compared, while another choice of orbitals often changes a share by 10 to 60% of itself."}, "notes": ["Our DFT code projects the states on free atoms' orbitals, made orthogonal by Löwdin's method, and our own script averages over energy, so counts and shares are approximate.", "A shell's centre is the mean energy of the middle 80% of its filled states, over all its element's atoms, and its marks are the means around their 10% and 90% points. Its count includes its share of the bonds, so a formally empty shell has one too.", "What a shell has below the lowest energy that is counted, as in the 2s bands of N, O and F, is left out, so its count can be short.", "In our tests against measurement (in arXiv:1505.05245 and arXiv:2007.11150), r²SCAN put the d states of Zn and Cd 1.6 to 3.2 eV too high.", "Energies are from the valence-band top, and states are counted down to −12 eV, or −17 for Zn 3d. A shell may have gaps between its marks, so its centre is a mean and needn't be a level. Weight in a distant band can pull a mark far out, and the centre too.", "The U lowers the filled states of the shell that it acts on and raises the empty ones, so these figures depend on its size.", "The shares of the highest filled and the lowest empty state are means over any states that are degenerate with them. Those within 0.3 eV can differ, since a flatter band nearby can outweigh that state.", "The rest of the states lies in shells that aren't named, such as most elements' outer s, or in no orbital, as between the atoms. Most metals' empty p shells aren't projected on, so their neighbours' counts and shares take in part of that weight.", "The remaining notes are on the crystal's structure and ground state.", "In our tests on oxides, the gap in r²SCAN with a U missed measured ones by 0.5 eV on average, and was about as often too wide as too narrow.", "r²SCAN+U can choose the wrong magnetic order, or give one to a crystal that really has none."], "caution": "The crystal's structure or ground state is in some doubt; see the notes after the results.", "values": {"filled_shells": {"Zn 3d": {"electrons_per_atom": 9.9, "centre_eV": -4.49, "lower_mark_eV": -5.8, "upper_mark_eV": -2.3}, "Mn 3d": {"electrons_per_atom": 4.8, "centre_eV": -4.23, "lower_mark_eV": -6.4, "upper_mark_eV": -1.7}, "O 2p": {"electrons_per_atom": 5.0, "centre_eV": -3.34, "lower_mark_eV": -6.0, "upper_mark_eV": -0.7}}, "shares_within_0.3_eV_of_the_valence_band_top_percent": {"O 2p": 80, "Zn 3d": 10, "Mn 3d": 8, "the rest": 1}, "shares_within_0.3_eV_of_the_conduction_band_bottom_percent": {"Mn 3d": 55, "O 2p": 35, "Zn 3d": 1, "the rest": 10}, "shares_of_the_highest_filled_state_percent": {"O 2p": 79, "Zn 3d": 11, "Mn 3d": 9, "the rest": 1}, "shares_of_the_lowest_empty_state_percent": {"Mn 3d": 56, "O 2p": 30, "the rest": 14}, "other_spins_edge_below_the_valence_band_top_eV": 0.16, "other_spins_edge_above_the_conduction_band_bottom_eV": 0.75, "top_and_bottom_have_opposite_spins": false}, "structure": {"cell": {"a": 5.756, "c": 9.234}, "sites": [["Zn", "2b", "1/3", "2/3", 0], ["Zn", "2b", "1/3", "2/3", 0.3861], ["Mn", "6c", 0.1636, 0.8364, 0.6742], ["O", "2a", 0, 0, 0.0688], ["O", "2b", "1/3", "2/3", 0.7821], ["O", "6c", 0.158, 0.842, 0.2768], ["O", "6c", 0.482, 0.518, 0.5561]], "relaxed_in": "r²SCAN+U (U = 1.7 eV on Mn)", "starting_structure": "a calculated one from the Materials Project"}, "ground_state": {"method": "r²SCAN+U", "program": "our DFT code", "energy_above_hull_meV_per_atom": 14, "magnetic_order": "ferromagnetic"}, "notes_on_the_results": {"notes": ["The remaining notes are on the crystal's structure and ground state.", "The crystal lies 14 meV per atom above another structure of this formula, one built by analogy with a form of Co₂Mn₃O₈, in space group Pmn2_1."]}, "run_times": {"this_property": ["Our DFT code, r²SCAN+U single point with density of states (26 atoms, 75 k-points, 726-point k-mesh for the density of states, spin-polarised): 75 s on 16 vCPUs (AMD EPYC)."]}}